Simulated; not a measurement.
{"formula": "CuPdSe4", "space_group": "C2/m", "property": "electric field gradients and quadrupole couplings", "method": {"name": "r²SCAN", "program": "dft", "known_error": "In our tests on 74 crystals, 83 quadrupole couplings of various elements lay typically 10% from the measured ones, and within 25% four times in five, though small ones can be far off."}, "notes": ["The gradients are for atoms at rest. Vzz is the tensor's principal value of largest size. A coupling is the size of eQVzz/h, for the isotope's tabulated quadrupole moment Q (Stone, IAEA, INDC(NDS)-0833, 2021). A site's number counts its element's sites in the structure's order."], "caution": "Some of these results are doubtful; see the notes after them.", "values": {"sites": {"Cu": {"Vzz_1e21_V_per_m2": -2.06, "asymmetry": 0.22, "Vzz_axis": "towards a neighbouring Se", "isotope": "63Cu", "quadrupole_coupling_size_MHz": 11.0, "highest_NQR_line_MHz": 5.53}, "Pd": {"Vzz_1e21_V_per_m2": null}, "Se1": {"Vzz_1e21_V_per_m2": -10.6, "asymmetry": 0.34}, "Se2": {"Vzz_1e21_V_per_m2": -13.4, "asymmetry": 0.98}}}, "structure": {"cell": {"a": 11.442, "b": 3.726, "c": 6.491, "beta": 122.15}, "sites": [["Cu", "2a", 0, 0, 0], ["Pd", "2d", 0, 0.5, 0.5], ["Se", "4i", 0.1251, 0, 0.4328], ["Se", "4i", 0.355, 0, 0.0436]], "relaxed_in": "r²SCAN", "starting_structure": "a calculated one from the Alexandria database"}, "ground_state": {"method": "r²SCAN", "program": "dft", "energy_above_hull_meV_per_atom": 68, "magnetic_order": "none"}, "notes_on_the_results": {"notes": ["In 10²¹ V/m², Vzz comes out as +1.34 (asymmetry 0.22) at Pd. That isn't given as a value, since it's what is left of large parts that cancel, on which our codes have disagreed.", "By Löwdin's projections, Cu's d orbitals hold 9.59 electrons, and dxy + dx²−y² − (dxz + dyz)/2 − dz² is +0.10, with z along the axis of Vzz. These counts move charge from anions to cations, so they compare only between sites with like neighbours, and to about 0.03 electron. A positive imbalance makes Vzz more positive, but uneven p orbitals, which aren't counted, often outweigh it.", "At Se1 and Se2, a coarser mesh of k-points may change the gradient by up to a quarter, or by 0.04 × 10²¹ V/m² where it is small.", "Where the asymmetry is near 1, Vzz's sign and axis say little.", "The remaining notes are on the crystal's structure and ground state.", "Another structure of this formula, one from Alexandria in space group P2/c, lies 18 meV per atom below the crystal."]}, "run_times": {"this_property": ["r²SCAN single point with electric field gradients, 2 runs (6 atoms): 13 s (1,701 k-points) and 31 s (3,645 k-points) on 16 vCPUs (AMD EPYC).", "r²SCAN single point (6 atoms, 864 k-points): 56 s on 4 vCPUs (Intel Xeon).", "Together these used 15 vCPU-minutes."]}}